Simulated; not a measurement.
{"formula": "Ca3Ga4O9", "space_group": "Cmm2", "property": "lattice thermal conductivity", "of": {"temperature_K": 600}, "method": {"name": "the phonons' Boltzmann equation with three-phonon, four-phonon and isotope scattering, and wave-like tunnelling between branches, on forces from r²SCAN", "program": "The DFT code, phono3py 4.13 and FourPhonon 1.3, with our own scripts for the force constants", "known_error": "In our test of r²SCAN near 300 K on 7 crystals with such strongly damped phonons, it was typically a factor of 1.4 from the measured value, and mostly too low."}, "notes": ["The conductivity is a mean over directions, for the perfect lattice as it is at 0 K, whether or not that survives to this temperature.", "The force constants were fitted to the forces in 70 randomly displaced supercells, with Born charges found by perturbation theory with r²SCAN.", "The strongest bonds set the cubic forces' share, which says little of a loosely held atom.", "The carriers' medians are weighted by the heat that each mode carries, and that of the free path needn't be the product of the other two. These medians follow whichever modes still carry the heat, so more scattering can raise them.", "Branches are counted from the lowest at each wavevector.", "The phonons' mesh has 90 wavevectors, and a listed mode's share of the heat is that of all its equivalent wavevectors together. The modes nearest Γ also stand for the longer waves that the mesh misses, so their shares, and those of the lowest frequencies, depend on the mesh. The four-phonon rates are sampled at random, so the lifetime and share of a mode that is scattered mostly that way can be far off.", "Tunnelling between branches is in the conductivity, and is left out of the shares of the heat and of the medians.", "The grains' walls are taken to scatter every phonon. The values by axis within one grain have the bulk crystal's tunnelling.", "An element's sites are numbered in the order in which the structure lists them.", "Wavevectors q are in the reciprocal axes of the conventional cell.", "The remaining notes are on the crystal's structure and ground state.", "The gap in r²SCAN is typically 20 to 30% too narrow, by our tests."], "caution": "Some of these results are doubtful; see the notes after them.", "structure": {"cell": {"a": 14.346, "b": 16.776, "c": 5.309}, "sites": [["Ca", "2a", 0, 0, 0], ["Ca", "4d", 0.2401, 0, 0.0519], ["Ca", "4e", 0, 0.4022, 0.0957], ["Ca", "8f", 0.1295, 0.2097, 0.0381], ["Ga", "4d", 0.3878, 0, 0.6121], ["Ga", "4e", 0, 0.2624, 0.532], ["Ga", "8f", 0.1088, 0.0941, 0.5148], ["Ga", "8f", 0.2005, 0.3346, 0.5649], ["O", "2b", 0, 0.5, 0.7802], ["O", "4c", 0.25, 0.25, 0.761], ["O", "4d", 0.1021, 0, 0.343], ["O", "4d", 0.3914, 0, 0.2728], ["O", "4e", 0, 0.1543, 0.4038], ["O", "4e", 0, 0.2718, 0.869], ["O", "8f", 0.1006, 0.3048, 0.3645], ["O", "8f", 0.1133, 0.0899, 0.8505], ["O", "8f", 0.1697, 0.4149, 0.7782], ["O", "8f", 0.207, 0.1393, 0.3412]], "relaxed_in": "r²SCAN", "starting_structure": "a measured one from the Crystallography Open Database"}, "values": {"conductivity_W_per_m_K": 1.5, "conductivity_by_axis_W_per_m_K": {"a": 1.5, "b": 1.5, "c": 1.4}, "isotopically_pure_conductivity_W_per_m_K": 1.5, "conductivity_in_100_nm_grains_W_per_m_K": 1.4, "conductivity_by_axis_within_one_100_nm_grain_W_per_m_K": {"a": 1.4, "b": 1.4, "c": 1.4}, "frequency_below_which_heat_is_carried_in_100_nm_grains_cm-1": {"50%": 56, "90%": 242}, "percent_of_heat_by_the_lowest_three_branches_in_100_nm_grains": 55, "lattice_thermal_diffusivity_mm2_per_s": 0.51, "isochoric_heat_capacity_MJ_per_m3_K": 2.89, "heat_carriers": {"median_free_path_nm": 8.3, "median_speed_km_per_s": 2.8, "median_lifetime_ps": 2.5, "percent_of_heat_capacity_that_carries_half_the_heat": 0.37}, "frequency_below_which_heat_is_carried_cm-1": {"50%": 53, "90%": 207}, "percent_of_heat_by_frequency_cm-1": {"0 to 50": 41, "50 to 100": 33, "100 to 150": 9, "150 to 200": 6, "200 to 250": 2, "250 to 300": 2, "300 to 350": 1, "350 to 400": 2, "over 400": 4}, "percent_of_heat_by_branch": {"1": 17, "2": 29, "3": 12, "4": 2, "5": 7, "6": 3, "7 to 144": 29}, "modes_that_carry_the_most_heat": [{"branch": 2, "at": "q = (0, 1/3, 1/5)", "equivalent_wavevectors": 4, "frequency_cm-1": 49, "speed_km_per_s": 3.4, "lifetime_ps": 6.4, "percent_of_heat": 7.3}, {"branch": 2, "at": "q = (1/3, 0, 1/5)", "equivalent_wavevectors": 4, "frequency_cm-1": 53, "speed_km_per_s": 3.9, "lifetime_ps": 4.0, "percent_of_heat": 5.5}, {"branch": 5, "at": "q = (0, 0, 1/5)", "equivalent_wavevectors": 2, "frequency_cm-1": 80, "speed_km_per_s": 5.7, "lifetime_ps": 2.6, "percent_of_heat": 5.4}, {"branch": 3, "at": "q = (0, 1/3, 0)", "equivalent_wavevectors": 2, "frequency_cm-1": 40, "speed_km_per_s": 5.7, "lifetime_ps": 5.4, "percent_of_heat": 5.0}, {"branch": 3, "at": "q = (1/3, 0, 0)", "equivalent_wavevectors": 2, "frequency_cm-1": 51, "speed_km_per_s": 6.3, "lifetime_ps": 3.2, "percent_of_heat": 4.8}, {"branch": 2, "at": "q = (1/3, 1/3, 0)", "equivalent_wavevectors": 4, "frequency_cm-1": 33, "speed_km_per_s": 2.9, "lifetime_ps": 6.9, "percent_of_heat": 3.8}, {"branch": 1, "at": "q = (0, 1/3, 0)", "equivalent_wavevectors": 2, "frequency_cm-1": 20, "speed_km_per_s": 3.1, "lifetime_ps": 14, "percent_of_heat": 3.8}, {"branch": 1, "at": "q = (1/3, 1/3, 1/5)", "equivalent_wavevectors": 8, "frequency_cm-1": 49, "speed_km_per_s": 2.8, "lifetime_ps": 3.1, "percent_of_heat": 3.7}], "heat_capacity_weighted_anharmonic_linewidth_percent_of_frequency": 6.9, "cubic_forces_at_classical_thermal_displacements_percent_of_harmonic": 24, "four_phonon_percent_of_heat_carrying_phonons_scattering": 28, "tunnelling_percent_of_conductivity": 60}, "ground_state": {"method": "r²SCAN", "program": "dft", "energy_above_hull_meV_per_atom": 0, "magnetic_order": "none"}, "notes_on_the_results": {"notes": ["The conductivity would be 21% higher without four-phonon scattering, and unchanged in the relaxation-time approximation.", "Our own correction for the longest sound waves, which phono3py's mesh samples poorly, gives 8% of the conductivity.", "Tunnelling isn't calculated again for the mean values without four-phonon scattering, with one isotope of each element and in grains, but is held at 0.88 W/(m K).", "By the fitted force constants, the lowest optical mode at Γ is 59 cm⁻¹, with 55% of its kinetic energy on Ca (40% on Ca3 and 11% on Ca4), 25% on Ga (13% on Ga4) and 20% on O; and the lowest mode of the waves that double the cell, at q = (1/2, 1/2, 0), is 41 cm⁻¹, moving the atoms mostly along c, with 49% of its kinetic energy on Ga (23% on Ga3 and 15% on Ga4), 28% on O and 24% on Ca (12% on Ca4).", "At 600 K its phonons are strongly damped. Heat then also shifts their frequencies, which is left out, and can change the value by a third or more.", "A separate calculation of its harmonic spectrum, by frozen waves, found no imaginary mode at its own wavevectors."]}, "run_times": {"this_property": ["Drawing of randomly displaced supercells: 8 s on 4 vCPUs (AMD EPYC).", "r²SCAN single point, 10 runs: from 3 s to 4 s (both of those: 240 atoms, 1 k-point) on one H100 GPU, summing to 36 s.", "r²SCAN single point, 39 runs: from 20 s (144 atoms, 1 k-point) to 4.7 min (240 atoms, 2 k-points) on 4 vCPUs, summing to 65 min.", "r²SCAN single point, 25 runs: from 17 s (192 atoms, 1 k-point) to 2.1 min (240 atoms, 4 k-points) on 16 vCPUs, summing to 16 min.", "r²SCAN DFPT permittivity and Born charges with their ground state (48 atoms, 16 k-points, further k-points of its own for the field's response): 77 s on 16 vCPUs (Intel Xeon).", "phono3py and FourPhonon, phonon Boltzmann transport with three-phonon scattering and randomly sampled four-phonon processes, after a fit of force constants to given forces (48 atoms, 90 three-phonon q-points): 24 min on 16 vCPUs (AMD EPYC).", "Together these used 15 vCPU-hours and 36 s of an H100."]}}